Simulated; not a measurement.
{"series": "Scattering at the faces of W (bcc), with one adsorbed S in the cell", "what_changes": "the face", "about": "These values are gathered from the members' own records, and the series may have further members that aren't given here. A pair of members is compared in the methods that have both. The methods disagree on it if two put it in opposite orders, each by more than any stated margin, and it's otherwise too close to tell if one is within that margin. Signs are counted likewise. A percentage is null where the mean size is within the margin. Agreement between methods doesn't show that they're right.", "quantities": [{"quantity": "the defect's cross-section, in Å²", "methods_and_checks": ["Plane-wave PAW DFT in the DFT code gave the probabilities with which the face reflects each Bloch state at the Fermi level of a half-infinite crystal into each other one. Boltzmann's equation then gave what that costs a current along the face, with the crystal's own band velocities and one mean free path for all states. Nothing is fitted. Structures were relaxed in r²SCAN (with rVV10 under a sheet), in cells about 1 nm wide, but for steps and ordered layers. A learned potential first relaxed any defects and roughness, and annealed or melted any cover that was laid at random, which may have ordered. All methods share those structures. Faces and their endings were chosen by their geometry, and not by their energies. drift_lost is 0 for a face that keeps every electron's velocity along it, and 1 for a diffuse one, and it passes 1 where electrons are turned back. One minus it is the specularity that gives a thick film the same resistivity under Fuchs' boundary condition on this crystal's own Fermi surface. That isn't the one that the free-electron formula would fit, nor the share that keeps its wavevector. The added resistivity times the thickness is for one such face on a film that is much thicker than the mean free path, and doesn't depend on that path. Both are means over the current's directions in the face, unless one is named. A point defect's cross-section is the rise in drift_lost over the flat bare face's, times the area for each defect. The atoms are frozen. Left out are roughness on scales beyond the cell, any conduction by surface states or by a covering layer itself, collisions while an electron lingers at the face, and a thin film's own quantised bands. This method missed its lab check. The main method differed from 14 measured rises in resistivity of thin single-crystal films, of 6 elemental metals, by a factor of 1.8 on average (all too low), with a guessed roughness or cover and the other face diffuse. In the one magnet it was over fourfold too low. It differed from 12 measured effects of covering or roughening a face by a factor of 2.0 on average, and on differences between one metal's covers did hardly better than predicting none. Nearly all of those measurements are from one laboratory. No compound has a firm check. Earlier calculations of scattering at faces missed too. For adsorbates in eight small cells, a cutoff of 570 eV, a thicker slab and a denser self-consistent mesh each moved drift_lost by at most 1.5%, four times the summed k-points by at most 3% (but one bare face's by 7%), and a deeper and finer relaxation by at most 6%. Cells 1.5 times as wide moved it by at most 3% for four rough faces and by +13% for an oxidised one, and raised four lone adsorbates' cross-sections by 0 to 23%. A smearing of 0.2 eV can itself change a face's reflections. Quantum wave packets, in tight-binding models fitted to DFT, were run on wide unrelaxed films 4 to 10 nm thick, with a lifetime of 15 fs. Their rise over the bulk's resistivity was the following multiple of this model's for the same finite film: 1.07 to 1.4 for rough Cu(111) and Cu(100), 1.4 to 1.6 for rough Rh(111), 1.6 to 2.4 for rough Mo(100), 0.8 to 0.9 for flat Cu(111), 1.2 to 1.3 for flat Rh(111), and 1.6 to 1.9 for flat Mo(100). On flat Cu(100) they gave a rise of 2 to 4%, where this model gives under 0.5%."], "members": [{"member": "W(110)", "note": "It has one in each 114 Å².", "r²SCAN": 16.3, "PBEsol": 15.3, "LAK": 16.3, "PBEsol+SOC": 17.4}, {"member": "W(100)", "note": "It has one in each 161 Å². In this cell the flat bare face is reconstructed, with its outermost atoms 0.27 Å rms off the crystal's period. It may differ in another cell or when warm.", "r²SCAN": 29.1, "PBEsol": 23.3, "LAK": 31.2, "PBEsol+SOC": 25.0}], "agreement": {"margin": 1.5, "all methods": {"on_each_member's_sign": {"agree": 2, "disagree": 0}, "on_each_pair's_order": {"agree": 1, "disagree": 0}}, "PBEsol against r²SCAN": {"on_each_member's_sign": {"agree": 2, "disagree": 0}, "on_each_pair's_order": {"agree": 1, "disagree": 0}, "mean_difference": -3.4, "mean_absolute_difference_as_percent_of_the_mean_size": 15.0, "mean_absolute_difference_in_changes_between_members_as_percent_of_their_mean_size": 37.5}, "LAK against r²SCAN": {"on_each_member's_sign": {"agree": 2, "disagree": 0}, "on_each_pair's_order": {"agree": 1, "disagree": 0}, "mean_difference": 1.05, "mean_absolute_difference_as_percent_of_the_mean_size": 4.6, "mean_absolute_difference_in_changes_between_members_as_percent_of_their_mean_size": 16.4}, "PBEsol+SOC against r²SCAN": {"on_each_member's_sign": {"agree": 2, "disagree": 0}, "on_each_pair's_order": {"agree": 1, "disagree": 0}, "mean_difference": -1.5, "mean_absolute_difference_as_percent_of_the_mean_size": 11.5, "mean_absolute_difference_in_changes_between_members_as_percent_of_their_mean_size": 40.6}}}, {"quantity": "the rise in resistivity times thickness for one defect on each nm², in µΩ cm nm", "methods_and_checks": ["Plane-wave PAW DFT in the DFT code gave the probabilities with which the face reflects each Bloch state at the Fermi level of a half-infinite crystal into each other one. Boltzmann's equation then gave what that costs a current along the face, with the crystal's own band velocities and one mean free path for all states. Nothing is fitted. Structures were relaxed in r²SCAN (with rVV10 under a sheet), in cells about 1 nm wide, but for steps and ordered layers. A learned potential first relaxed any defects and roughness, and annealed or melted any cover that was laid at random, which may have ordered. All methods share those structures. Faces and their endings were chosen by their geometry, and not by their energies. drift_lost is 0 for a face that keeps every electron's velocity along it, and 1 for a diffuse one, and it passes 1 where electrons are turned back. One minus it is the specularity that gives a thick film the same resistivity under Fuchs' boundary condition on this crystal's own Fermi surface. That isn't the one that the free-electron formula would fit, nor the share that keeps its wavevector. The added resistivity times the thickness is for one such face on a film that is much thicker than the mean free path, and doesn't depend on that path. Both are means over the current's directions in the face, unless one is named. A point defect's cross-section is the rise in drift_lost over the flat bare face's, times the area for each defect. The atoms are frozen. Left out are roughness on scales beyond the cell, any conduction by surface states or by a covering layer itself, collisions while an electron lingers at the face, and a thin film's own quantised bands. This method missed its lab check. The main method differed from 14 measured rises in resistivity of thin single-crystal films, of 6 elemental metals, by a factor of 1.8 on average (all too low), with a guessed roughness or cover and the other face diffuse. In the one magnet it was over fourfold too low. It differed from 12 measured effects of covering or roughening a face by a factor of 2.0 on average, and on differences between one metal's covers did hardly better than predicting none. Nearly all of those measurements are from one laboratory. No compound has a firm check. Earlier calculations of scattering at faces missed too. For adsorbates in eight small cells, a cutoff of 570 eV, a thicker slab and a denser self-consistent mesh each moved drift_lost by at most 1.5%, four times the summed k-points by at most 3% (but one bare face's by 7%), and a deeper and finer relaxation by at most 6%. Cells 1.5 times as wide moved it by at most 3% for four rough faces and by +13% for an oxidised one, and raised four lone adsorbates' cross-sections by 0 to 23%. A smearing of 0.2 eV can itself change a face's reflections. Quantum wave packets, in tight-binding models fitted to DFT, were run on wide unrelaxed films 4 to 10 nm thick, with a lifetime of 15 fs. Their rise over the bulk's resistivity was the following multiple of this model's for the same finite film: 1.07 to 1.4 for rough Cu(111) and Cu(100), 1.4 to 1.6 for rough Rh(111), 1.6 to 2.4 for rough Mo(100), 0.8 to 0.9 for flat Cu(111), 1.2 to 1.3 for flat Rh(111), and 1.6 to 1.9 for flat Mo(100). On flat Cu(100) they gave a rise of 2 to 4%, where this model gives under 0.5%."], "members": [{"member": "W(110)", "note": "It has one in each 114 Å².", "r²SCAN": 2.37, "PBEsol": 2.06, "LAK": 2.67, "PBEsol+SOC": 2.74}, {"member": "W(100)", "note": "It has one in each 161 Å². In this cell the flat bare face is reconstructed, with its outermost atoms 0.27 Å rms off the crystal's period. It may differ in another cell or when warm.", "r²SCAN": 5.65, "PBEsol": 4.04, "LAK": 7.15, "PBEsol+SOC": 5.05}], "agreement": {"margin": 0.2, "all methods": {"on_each_member's_sign": {"agree": 2, "disagree": 0}, "on_each_pair's_order": {"agree": 1, "disagree": 0}}, "PBEsol against r²SCAN": {"on_each_member's_sign": {"agree": 2, "disagree": 0}, "on_each_pair's_order": {"agree": 1, "disagree": 0}, "mean_difference": -0.96, "mean_absolute_difference_as_percent_of_the_mean_size": 23.9, "mean_absolute_difference_in_changes_between_members_as_percent_of_their_mean_size": 39.6}, "LAK against r²SCAN": {"on_each_member's_sign": {"agree": 2, "disagree": 0}, "on_each_pair's_order": {"agree": 1, "disagree": 0}, "mean_difference": 0.9, "mean_absolute_difference_as_percent_of_the_mean_size": 22.4, "mean_absolute_difference_in_changes_between_members_as_percent_of_their_mean_size": 36.6}, "PBEsol+SOC against r²SCAN": {"on_each_member's_sign": {"agree": 2, "disagree": 0}, "on_each_pair's_order": {"agree": 1, "disagree": 0}, "mean_difference": -0.115, "mean_absolute_difference_as_percent_of_the_mean_size": 12.1, "mean_absolute_difference_in_changes_between_members_as_percent_of_their_mean_size": 29.6}}}]}